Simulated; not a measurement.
{"material": "HfO2 with Be on 6.25% of the cation sites and compensating vacancies on 3.12% of the O sites, stress-free", "series": ["HfO2 with 2 X on cation sites and 2 anion vacancies, in a cell of 32 formula units, stress-free: the element X changes", "Fluorite oxides with 2 Be on cation sites and 2 anion vacancies, in a cell of 32 formula units, stress-free: the host changes", "HfO2 with n Be on cation sites and n anion vacancies, in a cell of 32 formula units, stress-free: the number n changes"], "method": "Plane-wave PAW DFT in our DFT code, with static nuclei, in a neutral periodic cell of 32 formula units, Hf30Be2O62. Structures were searched with the learned potential PET-MAD, which also proposed the steps, and relaxed on r²SCAN+rVV10's forces at the k-point (¼, ¼, ¼). Values in r²SCAN, PBEsol and LDA are each relaxed again in that functional, on its own lattice, and HSE06's are single points on the r²SCAN+rVV10 structures. Energies, gaps and charges are taken on four k-points that include Γ, after a search for lower electronic states, which also tries spin in the main method, and in the others if the gap is narrow. A gap is between the last filled and the first empty level there, a defect's included. The smooth cutoff is centred at 570 eV, or 510 eV in HSE06. The cell's edges are free and its angles held. The polar phase's long axis is a, its polar and spacer layers alternate along b, and its polar axis is c. Space groups are those of the pure oxides. The starting state was tested for a plateau by relaxing its atoms further, towards 0.001 eV/Å, and then its cell if they moved, and any fall of over 0.5 meV per formula unit was kept. The reversed states and any minimum on a route weren't tested so. The cations are in one fixed quasi-random arrangement. Coordinations are Hoppe's effective ones, with their weighted bond lengths. The dopants' and vacancies' sites aren't searched again in the reversed state, so it can differ in energy. Uniform reversal is a climbing elastic band on which the rows of anions along c are held in step, as is the ions' net shift along a and b. The atoms are otherwise free. A barrier is its top over the starting state. That top wasn't tested for a second unstable direction, so a lower way may lie beside it. The polarisation is half the charge that a reversal moves along c, by Berry phases. Those phases, and the images' and the reversed state's energies, are at (¼, ¼, ¼). The steepest slope is the field along c at which the band's own path would run downhill throughout. Nothing is relaxed in a field, so it only estimates the intrinsic coercive field. Real films switch by nuclei and moving walls, at lower fields. The free path holds no atoms, and its barrier depends on the cell's size. It was searched with PET-MAD, on which its way between the saddles rests. The other methods have only the saddle that is highest in the main one.", "known_errors": ["The checks against measurements give mean differences, for r²SCAN+rVV10 unless another method is named. Our marks were set beforehand. A value's is in brackets, and changes between compositions or stresses have to be within 50% of their size, with 80% going the right way.", "The polarisation by the tetragonal route, against spontaneous ones inferred from Y-doped HfO2 films: 12% off on 3 values (mark 20%). This met our marks.", "That polarisation, against √3 times the remanent one of (111) HfO2 films with Ce, Y or Zr: 2.1 times as large on 5 values (mark 20%); the changes are 46% off; 2 of 2 go the right way. This missed our marks. A remanent value counts only the part of a film that is polar and switches.", "The steepest slope of a uniform reversal's energy against its polarisation, on the route where it's least, against the coercive fields along c of (111) HfO2 films with Ce, Y or Zr: 7.7 times as large on 5 values (mark 50%). This missed our marks. Films switch by nuclei and moving walls.", "Barriers have no measured values. Other dopants weren't checked, nor the effects of vacancies or strain.", "VASP's r²SCAN+rVV10 differs by 4% on 22 barriers (of 74 meV per formula unit on average).", "In undoped crystals, on 24 barriers (of 106 meV per formula unit on average), the differences from the RPA are 5% for r²SCAN+rVV10, 7% for r²SCAN, 5% for PBEsol, 9% for LDA and 12% for HSE06.", "The free path is searched twice, the second time harder, and the lower sound one is kept. ", "Our DFT code warns that the Berry phases' mesh is coarse, but 2×2×4 k-points changed 15 polarisations by 0.3% at most.", "Another quasi-random arrangement of the dopants changed 48 uniform barriers by 11% on average, and 37 meV per formula unit at most."], "starting_state": {"r²SCAN+rVV10": {"a_b_c_A": [5.21, 5.029, 5.047], "volume_per_cation_site_A3": 33.06, "by_element": {"Be": {"coordination": 3.4, "bond_A": 1.632, "bader_charge_e": 1.76}, "Hf": {"coordination": 6.5, "bond_A": 2.12, "bader_charge_e": 2.73}, "O": {"coordination": 3.1, "bond_A": 2.073, "bader_charge_e": -1.38}}, "mean_anion_shifts_from_fluorite_A": {"tetragonal_along_a": 0.34, "polar_along_c": 0.22, "antipolar_along_c": 0.265}}, "gap_eV": {"r²SCAN+rVV10": 4.57, "HSE06": 5.76}}, "uniform_reversal": {"by the tetragonal structure": {"motion": "The threefold oxygens go back through their fluorite sites, and the same layers end polar.", "polarisation_uC_per_cm2": {"r²SCAN+rVV10": 44.3, "r²SCAN": 42.7, "PBEsol": 44.6, "LDA": 46.8}, "steepest_slope_as_a_field_there_and_back_MV_per_cm": {"r²SCAN+rVV10": [35.2, 15.0], "r²SCAN": [36.2, 15.9], "PBEsol": [35.2, 14.1], "LDA": [37.3, 13.5]}, "r²SCAN+rVV10": {"tetragonal_minimum": "a distorted one, in which only 44% of the Hf and Zr that could have eight bonds keep them", "note": "A structure on the way lies below both polar states, so they're only metastable against it.", "anions'_mean_travel_against_the_cations_A": 0.478, "effective_charge_of_an_anion_over_that_travel_e": -1.97, "images": {"charge_switched_uC_per_cm2": [0.0, 5.4, 10.3, 15.8, 27.8, 39.9, 47.2, 48.9, 52.5, 56.4, 63.0, 72.0, 78.0, 83.9, 88.6], "largest_force_left_eV_per_A": 0.04}}, "top": {"r²SCAN+rVV10": {"a_b_c_A": [5.189, 5.045, 5.056], "volume_per_cation_site_A3": 33.09, "by_element": {"Be": {"coordination": 3.5, "bond_A": 1.618, "bader_charge_e": 1.76}, "Hf": {"coordination": 6.2, "bond_A": 2.113, "bader_charge_e": 2.73}, "O": {"coordination": 3.0, "bond_A": 2.067, "bader_charge_e": -1.38}}, "mean_anion_shifts_from_fluorite_A": {"tetragonal_along_a": 0.306, "polar_along_c": -0.169, "antipolar_along_c": -0.123}}, "gap_eV": {"r²SCAN+rVV10": 4.64, "HSE06": 5.81}}}, "with the layers changing roles": {"motion": "The spacer layers turn polar as the polar ones turn into spacers. Halfway is the Pbcn structure, or the tetragonal one where the antipolar shift vanishes.", "HSE06_along_the_band": {"about": "The r²SCAN+rVV10 top is image 6, where the start is 0. HSE06 was run on each inner image whose r²SCAN+rVV10 energy over the start is positive and exceeds 80% of HSE06's at that top, and its highest counts as its top. Its own path wasn't relaxed."}, "another_way": "In r²SCAN+rVV10 this band keeps an antipolar shift halfway, as the Pbcn structure does. A second band to the same state, begun by the tetragonal structure, has a barrier of 47.8 meV per formula unit. So this route's other values aren't for the lowest way to that state. It's also under the other routes' barriers to reversal.", "polarisation_uC_per_cm2": {"r²SCAN+rVV10": 41.6, "r²SCAN": 39.5, "PBEsol": 41.8, "LDA": 44.1}, "steepest_slope_as_a_field_there_and_back_MV_per_cm": {"r²SCAN+rVV10": [19.2, 14.8], "r²SCAN": [20.6, 11.8], "PBEsol": [18.4, 14.0]}, "no_field": "In LDA the band takes another way, or is too irregular for one.", "antipolar_shift_near_halfway_A": {"r²SCAN+rVV10": 0.36, "r²SCAN": 0.35, "PBEsol": 0.37, "LDA": 0.02}, "r²SCAN+rVV10": {"anions'_mean_travel_against_the_cations_A": 0.445, "effective_charge_of_an_anion_over_that_travel_e": -1.99, "images": {"charge_switched_uC_per_cm2": [0.0, -0.6, 0.7, 5.7, 10.7, 21.4, 34.2, 44.0, 49.9, 56.6, 65.3, 74.7, 83.2], "largest_force_left_eV_per_A": 0.06}}, "top": {"r²SCAN+rVV10": {"a_b_c_A": [5.469, 5.023, 5.102], "volume_per_cation_site_A3": 35.04, "by_element": {"Be": {"coordination": 3.0, "bond_A": 1.559, "bader_charge_e": 1.76}, "Hf": {"coordination": 5.7, "bond_A": 2.081, "bader_charge_e": 2.73}, "O": {"coordination": 2.7, "bond_A": 2.033, "bader_charge_e": -1.38}}, "mean_anion_shifts_from_fluorite_A": {"tetragonal_along_a": 0.461, "polar_along_c": 0.048, "antipolar_along_c": 0.309}}, "gap_eV": {"r²SCAN+rVV10": 4.65, "HSE06": 5.86}}}, "across the cation planes": {"motion": "The threefold oxygens go on through a plane of cations, by the Pbcm structure. That moves charge the opposite way to the other two routes.", "polarisation_uC_per_cm2": {"r²SCAN+rVV10": 69.7, "r²SCAN": 71.2, "PBEsol": 71.0, "LDA": 69.3}, "steepest_slope_as_a_field_there_and_back_MV_per_cm": {"r²SCAN+rVV10": [22.7, 15.1], "r²SCAN": [23.5, 15.9], "PBEsol": [21.3, 14.5], "LDA": [23.4]}, "r²SCAN+rVV10": {"anions'_mean_travel_against_the_cations_A": 0.744, "effective_charge_of_an_anion_over_that_travel_e": -2.0, "images": {"charge_switched_uC_per_cm2": [0.0, 7.2, 16.2, 29.2, 47.5, 69.9, 87.3, 103.6, 119.0, 131.1, 139.3], "largest_force_left_eV_per_A": 0.08}}, "top": {"r²SCAN+rVV10": {"a_b_c_A": [5.245, 4.979, 4.952], "volume_per_cation_site_A3": 32.33, "by_element": {"Be": {"coordination": 2.9, "bond_A": 1.575, "bader_charge_e": 1.76}, "Hf": {"coordination": 6.2, "bond_A": 2.114, "bader_charge_e": 2.71}, "O": {"coordination": 3.0, "bond_A": 2.06, "bader_charge_e": -1.37}}, "mean_anion_shifts_from_fluorite_A": {"tetragonal_along_a": 0.365, "polar_along_c": 0.599, "antipolar_along_c": 0.582}}, "gap_eV": {"r²SCAN+rVV10": 4.02, "HSE06": 5.19}}}}, "easiest_uniform_route": {"r²SCAN+rVV10": "with the layers changing roles", "note": "r²SCAN+rVV10 counts the second band with the layers changing roles. The other methods have only the first bands."}, "r²SCAN+rVV10_structure_at_the_top_by_the_tetragonal_structure": {"cell_A": [[10.377, 0.0, 0.0], [0.0, 10.09, 0.0], [0.0, 0.0, 10.112]], "fractional_positions": {"Be": "0.9695 0.9174 0.0351; 0.2034 0.5464 0.3274", "Hf": "0.9991 0.0120 0.5227; 0.0276 0.2707 0.2797; 0.0139 0.2428 0.7756; 0.9891 0.4992 0.0275; 0.9880 0.5055 0.5359; 0.0048 0.7471 0.2784; 0.0162 0.7541 0.7854; 0.2514 0.0042 0.2649; 0.2526 0.0020 0.7744; 0.2233 0.2241 0.0107; 0.2517 0.2601 0.5117; 0.2611 0.5100 0.7867; 0.2384 0.7335 0.0423; 0.2391 0.7454 0.5267; 0.4931 0.0092 0.0181; 0.4822 0.0007 0.5180; 0.5136 0.2410 0.2754; 0.4985 0.2573 0.7616; 0.5049 0.5247 0.0098; 0.4786 0.5068 0.5175; 0.5058 0.7386 0.2702; 0.5066 0.7588 0.7648; 0.7524 0.9975 0.2818; 0.7637 0.0207 0.7813; 0.7242 0.2633 0.0097; 0.7414 0.2505 0.5205; 0.7593 0.5058 0.2755; 0.7637 0.5220 0.7701; 0.7456 0.7608 0.0207; 0.7521 0.7611 0.5313", "O": "0.1310 0.1225 0.1625; 0.1136 0.1384 0.4091; 0.1458 0.1190 0.6507; 0.1091 0.1097 0.9007; 0.1034 0.3613 0.1106; 0.1683 0.3887 0.3653; 0.0868 0.3555 0.6140; 0.1620 0.3545 0.8635; 0.1529 0.6172 0.1884; 0.0926 0.6331 0.4205; 0.1440 0.6176 0.6633; 0.1139 0.6118 0.9195; 0.0789 0.8451 0.1068; 0.1555 0.8684 0.3667; 0.0854 0.8603 0.6188; 0.1814 0.8399 0.8602; 0.3907 0.1541 0.1263; 0.3611 0.1213 0.3785; 0.3963 0.1461 0.6236; 0.3541 0.1431 0.8752; 0.4147 0.3599 0.3934; 0.3407 0.3941 0.6405; 0.4064 0.3957 0.8918; 0.4001 0.6322 0.1395; 0.3323 0.6124 0.4013; 0.3916 0.6430 0.6475; 0.3648 0.6458 0.8987; 0.3341 0.8997 0.1143; 0.4072 0.8726 0.3763; 0.3364 0.8956 0.6215; 0.4245 0.9084 0.8624; 0.6602 0.1228 0.1471; 0.6130 0.1060 0.4021; 0.6468 0.1270 0.6570; 0.5991 0.1359 0.9007; 0.5670 0.3630 0.1119; 0.6741 0.3425 0.3492; 0.5841 0.3572 0.5993; 0.6537 0.3802 0.8595; 0.6551 0.6170 0.1320; 0.5931 0.5928 0.3752; 0.6445 0.6209 0.6339; 0.6153 0.6364 0.8850; 0.5875 0.8650 0.1254; 0.6620 0.8445 0.3691; 0.5909 0.8663 0.6173; 0.6664 0.8789 0.8783; 0.8669 0.1421 0.3609; 0.8956 0.1470 0.6302; 0.8522 0.1610 0.8911; 0.8474 0.3693 0.1315; 0.9153 0.4027 0.3786; 0.8295 0.4015 0.6220; 0.9151 0.4055 0.8682; 0.8963 0.6302 0.1503; 0.8464 0.6389 0.3984; 0.8957 0.6463 0.6520; 0.8626 0.6462 0.9003; 0.8464 0.9048 0.1296; 0.9043 0.8896 0.3901; 0.8419 0.9025 0.6389; 0.9225 0.8980 0.8916"}}, "notes_on_the_results": {"doubts": ["In LDA the band with the layers changing roles settled on another way than in r²SCAN+rVV10, so its top (41.2 meV per formula unit) isn't counted as this route's barrier."]}, "run_times": ["tighter r²SCAN+rVV10 relaxations of the phases in our DFT code, 15 runs (94 atoms): 79 to 347 s each on 8 vCPUs (AMD EPYC, Intel Xeon).", "one route's r²SCAN+rVV10 relaxations and elastic bands in our DFT code, with starts and steps from PET-MAD, 5 runs (94 atoms): 892 to 3,243 s each on 8 vCPUs (AMD EPYC, Intel Xeon).", "a search for paths with PET-MAD, and its r²SCAN+rVV10 saddles in our DFT code, 2 runs (94 atoms): 1,541 to 2,502 s each on 16 vCPUs (AMD EPYC).", "r²SCAN+rVV10 single points in our DFT code, with a search for lower electronic states and Bader charges (94 atoms): 2,462 s on 8 vCPUs (Intel Xeon).", "the phases, bands and saddle relaxed again in r²SCAN, in our DFT code, with steps from PET-MAD (94 atoms): 4,197 s on 8 vCPUs (Intel Xeon).", "tighter r²SCAN relaxations of the phases in our DFT code (94 atoms): 615 s on 8 vCPUs (Intel Xeon).", "r²SCAN single points in our DFT code, with a search for lower electronic states (94 atoms): 858 s on 8 vCPUs (Intel Xeon).", "the phases, bands and saddle relaxed again in PBEsol, in our DFT code, with steps from PET-MAD (94 atoms): 1,551 s on 8 vCPUs (AMD EPYC).", "tighter PBEsol relaxations of the phases in our DFT code (94 atoms): 446 s on 8 vCPUs (Intel Xeon).", "PBEsol single points in our DFT code, with a search for lower electronic states (94 atoms): 214 s on 8 vCPUs (AMD EPYC).", "the phases, bands and saddle relaxed again in LDA, in our DFT code, with steps from PET-MAD (94 atoms): 2,883 s on 8 vCPUs (Intel Xeon).", "tighter LDA relaxations of the phases in our DFT code (94 atoms): 332 s on 8 vCPUs (Intel Xeon).", "LDA single points in our DFT code, with a search for lower electronic states (94 atoms): 176 s on 8 vCPUs (AMD EPYC).", "HSE06 single points in our DFT code, with a search for lower electronic states (94 atoms): 5,615 s on 16 vCPUs (AMD EPYC).", "r²SCAN+rVV10 single points in our DFT code, with a search for lower electronic states and Berry phases (94 atoms): 3,410 s on 8 vCPUs (AMD EPYC).", "r²SCAN single points in our DFT code, with a search for lower electronic states and Berry phases (94 atoms): 2,761 s on 8 vCPUs (AMD EPYC).", "PBEsol single points in our DFT code, with a search for lower electronic states and Berry phases (94 atoms): 1,364 s on 8 vCPUs (Intel Xeon).", "LDA single points in our DFT code, with a search for lower electronic states and Berry phases (94 atoms): 1,156 s on 8 vCPUs (Intel Xeon).", "r²SCAN+rVV10 single points in our DFT code, with a search for lower electronic states, 3 runs (94 atoms): 266 to 575 s each on 8 vCPUs (AMD EPYC, Intel Xeon).", "HSE06 single points in our DFT code, with a search for lower electronic states (94 atoms): 65 s on one H100."]}